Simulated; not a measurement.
{"formula": "LiCu2F4", "space_group": "P2_1/m", "property": "relaxed structure and formation energy", "method": {"name": "r²SCAN", "program": "dft", "known_error": "On oxides and halides in our tests, it missed measured formation enthalpies by 0.07 eV per atom and volumes by 1% on average. Its competing phases and elements may have used any of our builds. Put on one zero, their energies agreed within 0.13 meV per atom in nine of ten, but about one magnetic run in fifty ended in another state."}, "notes": ["A learned potential took the relaxation's first steps, and DFT finished it. No distortion of lower symmetry was looked for, except any that an order of spins or orbitals brings, so the crystal may be unstable against one.", "The hull is built from a list of measured and predicted phases of these elements, in the same method. Most of those were relaxed by a learned potential and then loosely by DFT, which in a few left the potential's cell as it was.", "In our tests the cohesive energies of 22 transition metals missed by 0.4 eV per atom on average, and a compound carries its elements' errors in proportion.", "A label such as F1 counts that element's sites, in the structure's order.", "The formation energy is relative to bcc Li, fcc Cu and F₂ molecules.", "r²SCAN can choose the wrong magnetic order, or give one to a crystal that really has none."], "caution": "Some of these results are doubtful; see the notes after them.", "values": {"formation_energy_eV_per_atom": -1.985, "energy_above_hull_meV_per_atom": 99, "cohesive_energy_eV_per_atom": 3.83, "band_gap_eV": 0.35, "gap_is_direct": true, "least_direct_gap_eV": 0.35, "density_g_per_cm3": 4.48, "volume_Å3_per_atom": 11.11, "magnetic_order": "antiferromagnetic", "kind_of_order_is_decided_in_this_method": true, "net_moment_μB_per_formula_unit": 0.0, "dimensions_of_bonding": 3, "is_polar": false, "nearest_neighbours_Å": {"Li–F": 1.92, "Cu–F": 1.94}, "neighbours": {"Li": "6 F (3 at 1.92, 1 at 2.07 and 2 at 2.70 Å) [2 more F at 3.15 Å]", "Cu": "6 F (4 at 1.94 to 2.07 and 2 at 2.37 to 2.50 Å) [CuF₆ octahedron, uneven bonds, angles 81 to 104°]", "F1": "4 Cu (2 at 1.94 and 2 at 2.50 Å, the nearest two 180° apart) and 2 Li at 2.70 Å", "F2": "2 Li at 1.92 and 2.07 Å and 2 Cu at 2.03 Å", "F3": "1 Li at 1.92 Å and 3 Cu (1 at 1.99, 1 at 2.07 and 1 at 2.37 Å)"}, "shortest_distances_of_other_pairs_Å": {"Cu–Cu": 3.02, "Li–Li": 3.13, "Li–Cu": 3.25}, "lowest_mixture_of_other_formulas": [{"formula": "CuF2", "space_group": "P2_1/c", "share_of_atoms": 0.643, "formation_energy_eV_per_atom": -1.833, "structure_is_from": "the Materials Project"}, {"formula": "LiF", "space_group": "Fm-3m", "share_of_atoms": 0.286, "formation_energy_eV_per_atom": -3.171, "structure_is_from": "the Materials Project"}, {"formula": "Cu", "share_of_atoms": 0.071}], "energy_above_that_mixture_meV_per_atom": 99}, "structure": {"cell": {"a": 3.128, "b": 9.859, "c": 5.059, "beta": 94.48}, "sites": [["Li", "2e", 0.1333, 0.25, 0.8064], ["Cu", "4f", 0.3379, 0.5763, 0.7308], ["F", "2a", 0, 0, 0], ["F", "2e", 0.6335, 0.25, 0.0522], ["F", "4f", 0.2826, 0.1138, 0.5582]], "relaxed_in": "r²SCAN", "before_relaxation": {"source": "a calculated one from the Alexandria database", "space_group": "P2_1/m", "cell": {"a": 3.216, "b": 9.999, "c": 5.131, "beta": 93.34}, "sites": [["Li", "2e", 0.1464, 0.25, 0.8112], ["Cu", "4f", 0.3324, 0.5763, 0.7301], ["F", "2a", 0, 0, 0], ["F", "2e", 0.6452, 0.25, 0.0537], ["F", "4f", 0.2872, 0.1132, 0.5578]]}}, "notes_on_the_results": {"notes": ["Through its 6 F, Li shares edges with 6 Cu, and corners with 4 Li (Li–F–Li 103 to 180°) and 6 Cu. Through its 6 F, Cu shares edges with 3 Li and 5 Cu, and corners with 3 Li and 3 Cu (Cu–F–Cu 115 to 180°).", "Another structure of this formula, one built by analogy in space group Pnma, lies 15 meV per atom above the crystal.", "The band gap is direct, at a point near k = (0.31, 0.44, 0.36). The valence bands are as high at a point near k = (0.37, 0.37, 0.35), to within 0.01 eV. Here k is in the reciprocal axes of the conventional cell.", "Without a U, the gap in r²SCAN of a compound with moments on an open d shell can be several times too narrow."]}, "run_times": {"relaxation_and_ground_state": ["The learned potential PET-MAD, first guess at the structure, which DFT may not use (14 atoms): 23 s on 4 vCPUs (Intel Xeon).", "r²SCAN single point, 6 runs (14 atoms): from 17 s (112 k-points, light settings) to 47 s (112 k-points, spin-polarised, light settings) on 4 vCPUs (Intel Xeon), summing to 3.1 min.", "r²SCAN single point, 20 runs (spin-polarised): from 7 s (14 atoms, 144 k-points, light settings) to 35 s (56 atoms, 45 k-points, light settings) on 16 vCPUs (Intel Xeon), summing to 5.0 min.", "r²SCAN relaxation (14 atoms, 112 k-points, spin-polarised, 6 steps): 17 s on 16 vCPUs (Intel Xeon).", "r²SCAN single point with band energies, 2 runs (14 atoms, 252 k-points, spin-polarised): 17 s (bands at 113 k-points) and 32 s (bands at 409 k-points) on 16 vCPUs.", "Together these used 1.8 vCPU-hours."]}}